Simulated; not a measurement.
{"material": "perovskite CaTiO₃ with 1 Bi for Ca and 1 Sc for Ti in 8 formula units, with its cations in a quasi-random order, stress-free", "wanted": "its permittivity, soft modes and gap, as a capacitor's dielectric", "series": ["perovskite CaTiO₃ with 1 M for Ca and 1 Sc for Ti in 8 formula units, with its cations in a quasi-random order, stress-free: M changes", "perovskite ATiO₃ with 1 Bi for A and 1 Sc for Ti in 8 formula units, with its cations in a quasi-random order, stress-free: A changes", "perovskite CaTiO₃ with n times 1 Bi for Ca and 1 Sc for Ti, with its cations in a quasi-random order, stress-free: the share changes"], "method": "Plane-wave PAW DFT in VASP 6.6.1 (a patched build, r10 and r13), at 0 K and without spin, in a neutral periodic cell, Ca₇BiTi₇ScO₂₄. It has a cutoff of 600 eV, mostly the GW potentials, a correction for Pulay stress, and 8 k-points, moved a quarter of a step off Γ. Its cations' order is the one in that cell whose pair correlations are nearest to a random alloy's. The learned potential PET-MAD searched for distortions from 34 shaken starts, and PBEsol relaxed its lowest 3 minima and went on from the lowest. Each functional relaxed the atoms and the lattice itself, and went on downhill wherever a vibration at Γ was unstable, alone or with a strain, whose stiffness was taken from the learned potential. So only distortions with this cell's period were tried. Force constants are by central differences: along all 117 directions in PBEsol, and along the soft and polar ones (21 in r²SCAN+rVV10 and 25 in the LDA) in the others, with PBEsol's between the rest. Optical permittivities and Born charges are by perturbation theory, which VASP doesn't have for meta-GGAs. So each permittivity that is labelled r²SCAN+rVV10 has that functional's structure and forces, but PBEsol's optical part and Born charges on that structure. For fields of 1 MV/cm, the atoms are relaxed at fixed strain under the field's forces on their zero-field Born charges, with the symmetry that the field leaves. Gaps are on a finer mesh through Γ. A hybrid's is for the r²SCAN+rVV10 structure, as PBEsol's gap there plus the hybrid's change from it on a coarse mesh. The dielectric-dependent hybrid is PBE0 with its share of exact exchange set to 1 over PBEsol's mean optical permittivity there.", "definitions": "Permittivities are relative and at fixed strain, for one domain with classical ions at 0 K, and have no part from moving walls, hopping defects or carriers. a, b and c are the conventional axes of the ideal perovskite structure, as this cell deforms them. Where it shears them, values along a, b and c are along the three perpendicular directions that lie nearest to them. A mean is a third of the trace. A numerical range is for every force constant being 0.1 eV/Å² stiffer or softer, and a permittivity is given as over a value where a direction that carries a dipole is too flat to resolve. The permittivity between two fields is the change in electric displacement over the change in field, each applied to the relaxed cell. An axis's soft mode is the lowest transverse vibration that gives at least a tenth of the ions' permittivity along it, or else the one that gives most. Where several give about a tenth, a slight change in the forces can change which that is. A negative frequency is an imaginary one. A polar distortion is one that allows a polarisation which the ions on their ideal sites wouldn't, and may be only a dopant's off-centring. Shifts are from the nearest ideal sites, less the anions' mean shift. Their polarisation has no part from the electrons, and includes that of the atoms that move around a dopant or vacancy, which isn't ferroelectricity. Space groups hold within 0.012 Å, and coordinations are Hoppe's effective ones. A cell's framework is the bonds of the cations on Ti's sites, up to 1.3 times each one's mean length. The cell counts as its phase while it keeps most of the ideal framework's bonds, gains few others, and keeps roughly its shape, so it may be tilted, distorted, or rebuilt around a dopant.", "known_errors": ["Against measurements, where the first method is judged by marks that were set beforehand. In these checks alone, a cell with any polar distortion counts as having a 1/ε of 0, since none of the measured crystals is ferroelectric.", "1/ε of titanates and KTaO₃ at room temperature, in r²SCAN+rVV10, PBEsol and the LDA: 5 values are off by a mean 46%, 61% and 32%, or with signs −43%, −61% and −12% (mark 20%). That misses. Scored again afterwards, with each polar cell's own permittivity: 5 values are off by a mean 36%, 42% and 32%, or with signs −33%, −41% and −12%.", "1/ε of rutile, titanates and BaZrO₃ under 50 K, in r²SCAN+rVV10, PBEsol and the LDA: 6 values are off by a mean 32%, 49% and 31%, or with signs −27%, −49% and −2.7% (mark 20%). That misses.", "1/ε between undoped oxides or their axes, in r²SCAN+rVV10, PBEsol and the LDA: 20 changes are off by 23%, 24% and 26% of their mean size (mark 50%); the sign is right in 20, 20 and 20 of 20 (mark 80%). That passes. Scored again afterwards, with each polar cell's own permittivity: 20 changes are off by 24%, 26% and 26% of their mean size; the sign is right in 20, 19 and 20 of 20.", "1/ε with doping or alloying, in rutile, perovskites and MgO, where Al in rutile has only a sign, in r²SCAN+rVV10, PBEsol and the LDA: 7 changes are off by 132%, 122% and 136% of their mean size (mark 50%); the sign is right in 8, 5 and 7 of 10 (mark 80%). That misses. Scored again afterwards, with each polar cell's own permittivity: 7 changes are off by 62%, 72% and 63% of their mean size; the sign is right in 8, 6 and 7 of 10.", "Whether a crystal, alloy or strained film is ferroelectric when cold, in r²SCAN+rVV10, PBEsol and the LDA: it's right in 17, 15 and 17 of 19 (mark 80%). That passes.", "SrTiO₃'s permittivity between ±1 MV/cm at room temperature, from a fit that is probably extrapolated, and which of two directions in rutile a field lowers more, in r²SCAN+rVV10, PBEsol and the LDA: 1 value is off by 39%, 54% and 17%, or with signs 39%, 54% and 17% (mark 30%); the sign is right in 1, 1 and 1 of 1 (mark 100%). That misses.", "Undoped oxides' soft modes at room temperature, in r²SCAN+rVV10, PBEsol and the LDA: 11 values are off by a mean 17%, 27% and 15%, or with signs −14%, −27% and −9% (mark 15%). That misses.", "Undoped oxides' lattice constants at room temperature, in r²SCAN+rVV10, PBEsol and the LDA: 12 values are off by a mean 0.2%, 0.3% and 1.2%, or with signs −0.2%, −0.3% and −1.2% (mark 0.5%). That passes.", "Undoped oxides' optical permittivity, which for the first method is PBEsol's on its structure, in r²SCAN+rVV10, PBEsol and the LDA: 7 values are off by a mean 15%, 16% and 15%, or with signs 15%, 16% and 15% (mark 10%). That misses.", "Undoped oxides' gaps, mostly optical ones, in HSE06, the dielectric-dependent hybrid, r²SCAN+rVV10, PBEsol and the LDA: 18 values are off by a mean 8%, 6%, 29%, 42% and 40%, or with signs −2.6%, 3.0%, −29%, −42% and −40% (mark 10%); 11 changes are off by 38%, 20%, 38%, 48% and 43% of their mean size (mark 50%); the sign is right in 10, 11, 10, 9 and 10 of 11 (mark 80%). That passes.", "Undoped CaTiO₃'s permittivity in r²SCAN+rVV10 is about 290 to 590 along its axes, against a measured 170 at room temperature (quoted by Železný and others).", "A ferroelectric cell's permittivity is that of one frozen domain. So a dopant or strain that makes it more polar can lower it here, and yet raise it at room temperature, by bringing the Curie point nearer. No such permittivity has a check against measurements.", "A finer k-mesh moved a soft mode's force constant by up to 0.1 eV/Å² in rutile, anatase and SrTiO₃, which is about 3% of a permittivity of 100, and 30% of one of 1,000. Equivalent axes can differ by as much. Four cases were repeated whole on finer meshes, which moved their gaps by under 1%.", "In the first 63 repeats in Quantum ESPRESSO, with other potentials, PBEsol's 1/ε differed by a median 3%. Soft crystals differed more: KTaO₃'s permittivity was about 330 here and 2,500 there, and BaO's 109 and 75.", "A doped cell is one arrangement, and not an average over them. So the arrangement, and the cell's shape, can decide the sign of a change, and of a trend with the share.", "The learned potential slightly favours polar forms. Of the first 135 cells that were searched again from another seed, two ended lower, by 1 and 4 meV per formula unit. "], "doubts": ["Some of these results are doubtful; see the notes after them."], "static_permittivity_along_a_b_c": {"r²SCAN+rVV10": [134, 115, 100], "PBEsol": [141, 126, 96.8], "LDA": [130, 161, 195]}, "mean_static_permittivity": {"r²SCAN+rVV10": 116, "PBEsol": 122, "LDA": 162}, "principal_static_permittivities": {"r²SCAN+rVV10": [95.9, 116, 137], "PBEsol": [94.5, 126, 144], "LDA": [123, 154, 208]}, "optical_permittivity_along_a_b_c": {"PBEsol on the r²SCAN+rVV10 structure": [6.06, 6.08, 6.09], "PBEsol": [6.05, 6.08, 6.08], "LDA": [6.16, 6.22, 6.27]}, "along a (the most polarisable axis in PBEsol)": {"static_permittivity's_numerical_range": {"r²SCAN+rVV10": [126, 144], "PBEsol": [132, 153], "LDA": [122, 140]}, "permittivity_between_fields_of_±1_MV_per_cm": {"r²SCAN+rVV10": 161, "PBEsol": 168, "LDA": 139}, "polarisation_gained_in_each_field_uC_per_cm2": {"r²SCAN+rVV10": [18.01, 10.29], "PBEsol": [18.77, 10.79], "LDA": [15.37, 9.08]}, "energy_stored_in_each_field_J_per_cm3": {"r²SCAN+rVV10": [6.34, 4.66], "PBEsol": [7.01, 4.8], "LDA": [5.19, 4.22]}}, "soft_mode_along_a_b_c_per_cm": {"r²SCAN+rVV10": [102, 113, 129], "PBEsol": [92, 107, 127], "LDA": [60, 81, 60]}, "its_share_of_the_ions'_permittivity": {"r²SCAN+rVV10": [0.24, 0.39, 0.33], "PBEsol": [0.16, 0.48, 0.22], "LDA": [0.12, 0.31, 0.12]}, "the_cell's_lowest_and_highest_optical_vibration_per_cm": {"PBEsol": [66, 782]}, "gap_eV": {"r²SCAN+rVV10": 2.47, "PBEsol": 2.12, "LDA": 1.99, "HSE06": 3.46, "dielectric-dependent hybrid": 3.49}, "dielectric-dependent_hybrid's_share_of_exact_exchange": 0.165, "space_group": {"r²SCAN+rVV10": "P1, with a polar distortion", "PBEsol": "P1, with a polar distortion", "LDA": "P1, with a polar distortion"}, "a_b_c_A": {"r²SCAN+rVV10": [3.844, 3.837, 3.847], "PBEsol": [3.84, 3.829, 3.843], "LDA": [3.805, 3.787, 3.799]}, "angles_deg": {"r²SCAN+rVV10": [89.8, 91.2, 90.1], "PBEsol": [89.8, 91.3, 90.2], "LDA": [89.9, 91.4, 90.1]}, "volume_per_formula_unit_A3": {"r²SCAN+rVV10": 56.71, "PBEsol": 56.49, "LDA": 54.73}, "mean_polar_shift_of_Ti_along_a_b_c_A": {"r²SCAN+rVV10": [-0.018, -0.042, -0.06], "PBEsol": [-0.02, -0.042, -0.063], "LDA": [-0.014, -0.018, -0.026]}, "polarisation_of_the_ions'_shifts_by_formal_charges_uC_per_cm2": {"r²SCAN+rVV10": 13.0, "PBEsol": 12.9, "LDA": 6.4}, "mean_angle_at_the_anions_that_join_octahedra_deg": {"r²SCAN+rVV10": 153.0, "PBEsol": 152.5, "LDA": 152.0}, "what_explains_them_in_r²SCAN+rVV10": {"by_element": {"Ca": {"mean_bond_A": 2.46, "shortest_bond_A": 2.277, "coordination": 7.4, "largest_shift_A": 0.31, "mean_PBEsol_born_charge_along_a_b_c_e": [2.52, 2.47, 2.48]}, "Bi": {"mean_bond_A": 2.429, "shortest_bond_A": 2.315, "coordination": 7.0, "largest_shift_A": 0.36, "mean_PBEsol_born_charge_along_a_b_c_e": [4.35, 4.62, 5.02]}, "Ti": {"mean_bond_A": 1.952, "shortest_bond_A": 1.875, "coordination": 5.8, "largest_shift_A": 0.12, "mean_PBEsol_born_charge_along_a_b_c_e": [6.5, 6.52, 6.46]}, "Sc": {"mean_bond_A": 2.065, "shortest_bond_A": 2.029, "coordination": 6.0, "largest_shift_A": 0.07, "mean_PBEsol_born_charge_along_a_b_c_e": [4.69, 4.65, 4.73]}, "O": {"largest_shift_A": 0.55, "mean_PBEsol_born_charge_along_a_b_c_e": [-3.01, -3.01, -3.02]}}, "framework's_bonds": {"ideal": 48, "lost": 0, "new": 0}, "valence_edge": {"over_the_mean_potential_at_the_oxygen_cores_eV": 122.28, "elements'_shares": {"O": 0.8, "Bi": 0.16}}, "conduction_edge": {"over_the_mean_potential_at_the_oxygen_cores_eV": 124.74, "elements'_shares": {"Ti": 0.94}}}, "changes": {"from": "perovskite CaTiO₃, stress-free", "1000 over the mean static permittivity": {"r²SCAN+rVV10": 6.6, "PBEsol": 8.0, "LDA": 1.0, "methods_agree_on_the_sign": "yes", "note": "In PBEsol this change is only an estimate, since a direction in the cell that it's compared with is too flat to resolve. With a force constant of 0.02 eV/Å² there, 1000 over that cell's permittivity is 0.2, but it could be from 0 to 0.9."}, "the permittivity between fields of ±1 MV/cm along the most polarisable axis": {"r²SCAN+rVV10": -30.0, "PBEsol": -40.0, "LDA": -10.0, "methods_agree_on_the_sign": "yes"}, "the gap, in eV": {"r²SCAN+rVV10": -0.37, "PBEsol": -0.31, "LDA": -0.43, "HSE06": -0.51, "dielectric-dependent hybrid": -0.37, "methods_agree_on_the_sign": "yes"}}, "r²SCAN+rVV10_structure": {"cell_A": [[7.687, -0.01, -0.079], [-0.01, 7.674, 0.011], [-0.079, 0.011, 7.693]], "fractional_positions": {"Ca": "0.0141 0.9982 0.9707; 0.9788 0.4940 0.0141; 0.9720 0.4972 0.5197; 0.5261 0.0016 0.9794; 0.5209 0.0000 0.4691; 0.4744 0.4943 0.0146; 0.4858 0.4936 0.5291", "Bi": "0.0306 0.9829 0.4741", "Ti": "0.2428 0.2592 0.2445; 0.2545 0.2423 0.7474; 0.2519 0.7406 0.7546; 0.7451 0.2489 0.2425; 0.7494 0.2468 0.7444; 0.7469 0.7463 0.2382; 0.7443 0.7459 0.7430", "Sc": "0.2542 0.7462 0.2480", "O": "0.2156 0.2981 0.0020; 0.0029 0.3025 0.2883; 0.1924 0.0108 0.2208; 0.2923 0.2072 0.5053; 0.9992 0.2203 0.7197; 0.2726 0.0035 0.8073; 0.2001 0.7021 0.9914; 0.9918 0.7189 0.3125; 0.3149 0.4912 0.2839; 0.2907 0.8051 0.5125; 0.9954 0.7840 0.7078; 0.2257 0.5011 0.6975; 0.7913 0.2123 0.0021; 0.5055 0.2059 0.2102; 0.7849 0.0039 0.2964; 0.7124 0.2886 0.5014; 0.5009 0.2873 0.7919; 0.7039 0.0010 0.7240; 0.7966 0.7871 0.0023; 0.5109 0.8015 0.2063; 0.7214 0.5015 0.2020; 0.6994 0.7141 0.5045; 0.4991 0.7133 0.7994; 0.7883 0.5008 0.7774"}}, "notes_on_the_results": {"doubts": ["The functionals differ more than twofold on the polarisation of its ions' shifts, so their static permittivities are for different states.", "In r²SCAN+rVV10, PBEsol and the LDA a field of 1 MV/cm seems to switch the cell to another polarisation or form, which may even lie slightly lower, so the permittivity between the fields includes that jump, and may not be reversible.", "In r²SCAN+rVV10, PBEsol and the LDA the cell is polar, so its permittivity may be a frozen ferroelectric's, and far from that at room temperature."]}, "run_times": ["a search with the learned potential PET-MAD, 3 runs (20 to 40 atoms): 93 to 172 s each on 16 vCPUs (AMD EPYC, Intel Xeon).", "PBEsol relaxation in VASP, 4 runs (40 atoms): 320 to 484 s each on 32 vCPUs (AMD EPYC, Intel Xeon).", "PBEsol forces on displaced atoms in VASP, 13 runs (40 atoms): 1,296 to 2,327 s each on 32 vCPUs (AMD EPYC, Intel Xeon).", "r²SCAN+rVV10 relaxation in VASP (40 atoms): 823 s on 32 vCPUs (AMD EPYC).", "PBEsol permittivity and Born charges by perturbation theory in VASP, 2 runs (40 atoms): 1,528 to 2,283 s each on 32 vCPUs (AMD EPYC, Intel Xeon).", "r²SCAN+rVV10 forces on displaced atoms in VASP, 9 runs (40 atoms): 691 to 1,233 s each on 32 vCPUs (AMD EPYC, Intel Xeon).", "LDA relaxation in VASP (40 atoms): 360 s on 32 vCPUs (Intel Xeon).", "LDA forces on displaced atoms in VASP, 3 runs (40 atoms): 1,579 to 1,666 s each on 32 vCPUs (AMD EPYC).", "r²SCAN+rVV10 relaxation under constant forces in VASP, 5 runs (40 atoms): 753 to 1,603 s each on 32 vCPUs (AMD EPYC, Intel Xeon).", "r²SCAN+rVV10 levels on a fine mesh in VASP (40 atoms): 911 s on 32 vCPUs (AMD EPYC).", "PBEsol relaxation under constant forces in VASP, 2 runs (40 atoms): 670 to 1,172 s each on 32 vCPUs (AMD EPYC).", "PBEsol levels on a fine mesh in VASP, 2 runs (40 atoms): 593 to 657 s each on 32 vCPUs (AMD EPYC).", "LDA permittivity and Born charges by perturbation theory in VASP (40 atoms): 1,570 s on 32 vCPUs (AMD EPYC).", "LDA relaxation under constant forces in VASP, 2 runs (40 atoms): 572 to 1,071 s each on 32 vCPUs (AMD EPYC).", "LDA levels on a fine mesh in VASP (40 atoms): 507 s on 32 vCPUs (AMD EPYC).", "HSE06 single point in VASP, 3 runs (20 to 40 atoms): 455 to 885 s each on 32 vCPUs (AMD EPYC, Intel Xeon).", "dielectric-dependent hybrid single point in VASP (40 atoms): 846 s on 32 vCPUs (Intel Xeon).", "PBEsol relaxation in VASP, 7 runs (20 atoms): 103 to 335 s each on 16 vCPUs (AMD EPYC, Intel Xeon).", "PBEsol forces on displaced atoms in VASP, 6 runs (20 atoms): 582 to 1,398 s each on 16 vCPUs (AMD EPYC, Intel Xeon).", "r²SCAN+rVV10 relaxation in VASP, 4 runs (20 atoms): 630 to 1,327 s each on 16 vCPUs (AMD EPYC, Intel Xeon).", "PBEsol permittivity and Born charges by perturbation theory in VASP, 3 runs (20 atoms): 872 to 1,211 s each on 16 vCPUs (AMD EPYC).", "r²SCAN+rVV10 forces on displaced atoms in VASP, 5 runs (20 atoms): 498 to 1,066 s each on 16 vCPUs (AMD EPYC, Intel Xeon).", "LDA relaxation in VASP, 5 runs (20 atoms): 139 to 851 s each on 16 vCPUs (AMD EPYC, Intel Xeon).", "LDA forces on displaced atoms in VASP, 5 runs (20 atoms): 151 to 638 s each on 16 vCPUs (AMD EPYC).", "PBEsol levels on a fine mesh in VASP, 2 runs (20 atoms): 107 to 255 s each on 16 vCPUs (AMD EPYC, Intel Xeon)."]}